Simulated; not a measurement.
{"formula": "RhSbS", "space_group": "P2_13", "property": "Seebeck coefficient against doping and temperature", "of": {"carriers": "electrons"}, "method": {"name": "Boltzmann equation at a constant relaxation time, on r²SCAN's bands with spin–orbit coupling", "program": "Our DFT code and BoltzTraP2 26.3.1"}, "notes": ["BoltzTraP2 interpolated the bands from 251 k-points that symmetry leaves distinct, and misses further points near the edges by about 2 meV.", "Each mass is that of one parabolic band with as many electrons and the same conductivity or Seebeck coefficient. Those are of the electrons alone, and count the undoped crystal's own among them.", "While one sign of carrier conducts, the coefficient depends on how the relaxation time changes with energy, and not on its length. The second set of values has scattering in proportion to the density of states, which in doped crystals missed measurements by more, nearly always falling short, and sometimes had the wrong sign.", "Doping only moves the Fermi level in the static crystal's bands, which is crude at 10²¹ per cm³. Phonon drag and polarons are left out, and whether the crystal can be so doped or so heated isn't calculated."], "caution": "Some of these results are doubtful; see the notes after them.", "structure": {"cell": {"a": 6.07}, "sites": [["Rh", "4a", 0.261, 0.261, 0.261], ["Sb", "4a", 0.6296, 0.6296, 0.6296], ["S", "4a", 0.8674, 0.8674, 0.8674]], "relaxed_in": "r²SCAN", "starting_structure": "a calculated one from the Materials Project"}, "values": {"net_doping_per_cm3": [1e+18, 1e+19, 1e+20, 1e+21], "seebeck_coefficient_microvolt_per_K": {"300 K": [-708, -510, -313, -130], "600 K": [-786, -589, -391, -196], "900 K": [-57, -594, -427, -229]}, "seebeck_coefficient_with_scattering_by_density_of_states_microvolt_per_K": {"300 K": [-694, -496, -300, -108], "600 K": [-751, -560, -362, -165], "900 K": [299, -513, -397, -201]}, "conductivity_over_relaxation_time_1e18_per_ohm_m_s": {"300 K": [0.012, 0.12, 1.2, 14], "600 K": [0.014, 0.14, 1.4, 15], "900 K": [0.043, 0.16, 1.5, 16]}, "undoped_seebeck_coefficient_microvolt_per_K": {"600 K": 543, "900 K": 294}, "undoped_seebeck_coefficient_with_scattering_by_density_of_states_microvolt_per_K": {"600 K": 798, "900 K": 486}, "undoped_conductivity_over_relaxation_time_1e18_per_ohm_m_s": {"600 K": 0.001, "900 K": 0.048}, "undoped_carriers_of_each_sign_per_cm3": {"600 K": 1.6e+16, "900 K": 8.8e+17}, "fermi_level_above_the_conduction_band_bottom_eV": {"300 K": [-0.15, -0.09, -0.03, 0.06], "600 K": [-0.35, -0.23, -0.11, 0.04], "900 K": [-0.53, -0.38, -0.2, 0.0]}, "conductivity_mass_in_electron_masses": {"300 K": [2.3, 2.3, 2.3, 2.1], "600 K": [2.0, 2.0, 2.0, 1.8], "900 K": [1.9, 1.9, 1.8, 1.8]}, "seebeck_mass_in_electron_masses": {"300 K": [5.3, 5.3, 5.2, 5.0], "600 K": [4.9, 4.9, 4.8, 4.7], "900 K": [4.3, 4.3, 4.3, 4.1]}, "highest_power_factor_over_relaxation_time_1e10_W_per_m_K2_s": {"300 K": 23, "600 K": 59, "900 K": 82}, "doping_at_that_power_factor_per_cm3": {"300 K": 1e+21, "600 K": 1e+21, "900 K": 1e+21}, "seebeck_coefficient_at_that_power_factor_microvolt_per_K": {"300 K": -130, "600 K": -196, "900 K": -229}, "gap_of_these_bands_eV": 1.04}, "ground_state": {"method": "r²SCAN", "program": "our DFT code", "energy_above_hull_meV_per_atom": 0, "magnetic_order": "none"}, "notes_on_the_results": {"notes": ["The undoped crystal's own electrons and holes change the coefficient by 10 μV/K or more up to 10¹⁹ per cm³ at 900 K, and the second set's often at heavier doping and lower temperature too. Those values hang on the gap, and on giving electrons and holes the same relaxation time. r²SCAN usually makes a gap too narrow. HSE06 gives these bands a gap of 1.43 eV.", "The bands have a gap of 1.04 eV, against a gap of 1.10 eV without spin–orbit coupling.", "Within 0.3 eV of their bottom, the conduction bands have minima at a point near k = (0.18, 0, 0.03) (one valley, with one spin), at a point near k = (0.2, 0, 0) (6 valleys, with one spin, 0.01 eV higher), at a point near k = (0.45, 0.45, 0.45) (one valley, shared by 2 bands, 0.06 eV higher), at Γ (one valley, with one spin, 0.14 eV higher) and further off at other points. Here k is in the reciprocal axes of the conventional cell. Valleys with a barrier of under 15 meV between them count as one. Where the coupling parts the spins, a valley that is named for a point may lie beside it.", "The undoped values hang on the gap, and the coefficient above all on the assumption that electrons and holes have the same relaxation time. At 600 K they hold only for a perfect crystal, since a real one's defects can outnumber so few carriers. At 600 K the coefficient can be tens of μV/K off, since the sums count no state over 18 kT from the Fermi level. At 300 K the gap is too wide for the sums to give them.", "The highest power factor is sought among the dopings of 10¹⁷ to 10²¹ per cm³ that give the coefficient the carriers' own sign, and leave the Fermi level within 0.5 eV of the gap. At 300, 600 and 900 K it is still rising at one of those limits.", "The remaining notes are on the crystal's structure and ground state.", "Only estimates put some other structures of this formula higher, so one may still be lower. They rest partly on a stored DFT result in VASP's r²SCAN+D3, shifted by a fit to the scale of our DFT code's r²SCAN, and partly on a structure that a learned potential relaxed, and DFT didn't.", "Without spin–orbit coupling, a narrow gap in r²SCAN of a compound of Sb, Te, Hg or Tl can be too wide as well as too narrow."], "on_the_method": {"known_error": "In our only tests with gaps over 1 eV in r²SCAN, on three oxides and TiCoSb, whose gaps reach 2.2 eV, it fell short of all 14 measured coefficients, typically by a third."}}, "run_times": {"this_property": ["Our DFT code, r²SCAN+SOC single point with band energies, 3 runs (12 atoms, 54 k-points): from 22 s (bands at 22 k-points) to 78 s (bands at 136 k-points) on 16 vCPUs (AMD EPYC), summing to 2.7 min.", "Our DFT code, r²SCAN+SOC single point with band energies (12 atoms, 54 k-points, bands at 2 k-points): 23 s on 4 vCPUs (AMD EPYC).", "BoltzTraP2, band interpolation and Boltzmann transport (12 atoms, 20 bands, 251 irreducible k-points): 14 s on 4 vCPUs (AMD EPYC).", "BoltzTraP2, band interpolation and search for valleys (12 atoms, 20 bands, 251 irreducible k-points): 11 s on 4 vCPUs (AMD EPYC).", "Together these used 47 vCPU-minutes."]}}